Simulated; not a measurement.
{"formula": "RbCuO", "space_group": "I4/mmm", "property": "surface energy and band edges", "of": {"face": "(1 0 1)", "termination": "half a plane of Rb, with O at 1.13 Å beneath it as cut"}, "method": {"name": "r²SCAN on a slab, with HSE06 for the band edges that are marked so", "program": "dft", "known_error": "In our tests on ten faces, ionisation energies were on average 0.4 eV off in HSE06 and 0.8 in r²SCAN, and up to 1.1 and 1.7 too low (MgO), and seven faces' affinities 0.3 and 0.4 eV off on average, and up to 0.9 and 1.2; the surface energy is untested."}, "notes": ["The band edges are the crystal's own, and leave out the face's states in the gap.", "The cut leaves half of one plane on each side, and a face that ends in a whole plane can have very different values.", "The cut breaks 11.4 Rb–O (2.85 to 2.93 Å) bonds per nm², for the two new faces together.", "The slab is bare and stoichiometric. A learned potential (PET-OMat) chose its cut and starting positions, from which r²SCAN relaxed it, with its middle held. A reconstruction may have been missed.", "The remaining notes are on the crystal's structure and ground state.", "r²SCAN puts Cu's and Ag's filled d levels too high, so such a compound's gap is typically 0.8 to 1.5 eV too narrow, and can close."], "caution": "Some of these results are doubtful; see the notes after them.", "structure": {"cell": {"a": 9.477, "c": 5.822}, "sites": [["Rb", "8i", 0.3047, 0, 0], ["Cu", "8h", 0.3645, 0.3645, 0], ["O", "8j", 0.2286, 0.5, 0]], "relaxed_in": "r²SCAN", "starting_structure": "a measured one from the Crystallography Open Database", "slab": {"atoms": 120, "thickness_A": 24.8, "surface_cell": {"a": 9.48, "b": 11.12, "gamma": 90.0}}}, "values": {"surface_energy_J_per_m2": 0.38, "ionisation_energy_eV": 1.89, "electron_affinity_eV": 0.4, "ionisation_energy_hse06_eV": 2.78, "electron_affinity_hse06_eV": 0.03, "gap_at_face_eV": 1.19, "empty_surface_states_below_conduction_bottom_eV": 0.31, "tensile_surface_stress_averaged_over_directions_N_per_m": 0.2, "outer_atoms_move_out_from_slab_middle_A": {"Rb": -0.07}}, "ground_state": {"method": "r²SCAN", "program": "dft", "energy_above_hull_meV_per_atom": 0, "magnetic_order": "none"}, "notes_on_the_results": {"notes": ["The lowest of the face's empty states lies only 0.70 eV under the vacuum level, and so may reach well outside the face."]}, "run_times": {"this_property": ["The learned potential PET-OMat, first guess at the structure, which DFT may not use (12 atoms): 7 s on 4 vCPUs (AMD EPYC).", "The learned potential PET-OMat, screening and relaxations of candidate slabs, 3 runs (at most 128 atoms): from 44 s (1 face) to 3.7 min (13 faces) on 16 vCPUs, summing to 5.6 min.", "r²SCAN relaxation in a fixed cell, 2 runs (9 k-points, cell with vacuum, 3 steps): 27 s (24 atoms) and 47 s (36 atoms) on 4 vCPUs (Intel Xeon 6975P-C).", "r²SCAN relaxation in a fixed cell, 4 runs (4 k-points, cell with vacuum, 4 steps): from 19 s (48 atoms) to 2.2 min (120 atoms) on 16 vCPUs (Intel Xeon), summing to 4.5 min.", "r²SCAN single point, 7 runs: from 6 s (12 atoms, 4×4×4 k-mesh) to 76 s (36 atoms, 16 k-points, cell with vacuum) on 4 vCPUs (Intel Xeon), summing to 4.7 min.", "r²SCAN single point, 5 runs (cell with vacuum): from 18 s (48 atoms, 9 k-points) to 2.3 min (120 atoms, 6 k-points) on 16 vCPUs (Intel Xeon), summing to 4.4 min.", "r²SCAN single point with band energies, 3 runs (cell with vacuum): from 46 s (36 atoms, 16 k-points, bands at 26 k-points) to 7.1 min (120 atoms, 6 k-points, bands at 12 k-points) on 16 vCPUs (Intel Xeon), summing to 8.7 min.", "r²SCAN single point with band energies, 2 runs (12 atoms, bands at 1 k-point): 4 s (45 k-points) and 13 s (81 k-points) on 4 vCPUs.", "HSE06 single point with band energies (12 atoms, 81 k-points, bands at 2 k-points): 35 s on 16 vCPUs (Intel Xeon).", "HSE06 single point, 3 runs (cell with vacuum): from 30 s (24 atoms, 9 k-points) to 7.2 min (72 atoms, 4 k-points) on 16 vCPUs (Intel Xeon), summing to 9.3 min.", "Together these used 9.3 vCPU-hours.", "These runs were for 3 cuts of its faces together."]}}